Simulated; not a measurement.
{"formula": "BaV6O11", "space_group": "P6_3/mmc", "property": "the elastic constants, and the bulk, shear and Young's moduli", "method": {"name": "small strains, starting from the crystal as relaxed in revPBE+D3", "program": "our DFT code", "run_in": "revPBE+D3", "as_run": ["Our DFT code strained the relaxed crystal, in revPBE+D3."], "in_general": "The cell is strained slightly along each independent direction, its atoms are relaxed, and the elastic constants are read from the stresses, in the ground state's own method and magnetic order. The moduli are Hill's means for a dense polycrystal at 0 K. They say how a perfect crystal gives at first, and nothing of when it yields or breaks. Our DFT code, VASP or ABINIT gives the forces and stresses, and our own scripts fit the constants to them. Outside our DFT code they also relax the atoms, and they correct VASP's stress for its cutoff.", "caveats": ["The ground state's runs didn't search the filling of the open d or f shell, so a state of lower energy, perhaps with a gap, may have been missed."]}, "notes": ["Our DFT code strained the relaxed crystal, in revPBE+D3."], "structure": {"cell": {"a": 5.798, "c": 13.181}, "sites": [["Ba", "2c", "1/3", "2/3", 0.25], ["V", "2d", "1/3", "2/3", 0.75], ["V", "4e", 0, 0, 0.1464], ["V", "6g", 0.5, 0, 0], ["O", "4f", "1/3", "2/3", 0.5882], ["O", "6h", 0.849, 0.698, 0.25], ["O", "12k", 0.1701, 0.3402, 0.0798]], "relaxed_in": "revPBE+D3", "starting_structure": "a calculated one from the Materials Project"}, "values": {"bulk_modulus_in_GPa": 196, "shear_modulus_in_GPa": 93, "Young's_modulus_in_GPa": 242}, "notes_on_the_results": {"notes": ["Elastic constants in GPa (atoms relaxed under strains of about 2%, x along a and y in the plane of a and b): C₁₁ = 344, C₁₂ = 155, C₁₃ = 123, C₃₃ = 285, C₄₄ = 91.3.", "A polycrystal, by Hill's mean: bulk modulus 196 GPa, shear modulus 93.4 GPa, Young's modulus 242 GPa, Poisson's ratio 0.29."]}, "run_times": {"this_calculation": ["Our DFT code, revPBE+D3 relaxation in a fixed cell for the elastic constants, 5 runs (36 atoms, 864 k-points, spin-polarised): from 3.2 min (4 steps) to 73 min (6 steps) on 16 vCPUs, summing to 1.9 h."]}}